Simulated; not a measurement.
{"formula": "BaSrPdO3", "space_group": "C2/m", "property": "elastic stiffness", "method": {"name": "r²SCAN, from the stresses under strains of about 1% with the atoms relaxed, at 0 K", "program": "dft", "known_error": "In our tests of r²SCAN on semiconductors and insulators without moments, the bulk modulus was typically 6% from the measured one (167 crystals), and the shear modulus 4%, mostly too high (57)."}, "notes": ["The constants are the independent ones, in Voigt's notation, with x along a and y in the plane of a and b.", "The first three moduli are a polycrystal's, as Hill's means of Reuss's and Voigt's bounds, and they give the sound speeds and the Debye temperature. The hydrostatic bulk modulus is a single crystal's, in the limit of zero pressure. The minimum conductivity is Cahill's estimate of what vibrations alone would carry in the same solid fully disordered, at high temperature, and isn't the crystal's.", "An elastically stable crystal can still have unstable vibrations."], "caution": "The crystal's structure or ground state is in some doubt; see the notes after the results.", "values": {"bulk_modulus_GPa": 102, "shear_modulus_GPa": 51.8, "young_modulus_GPa": 133, "poisson_ratio": 0.28, "elastically_stable": true, "elastic_constants_GPa": {"C11": 202, "C12": 61.4, "C13": 61.9, "C22": 240, "C23": 60.7, "C33": 135, "C44": 41.4, "C55": 43.2, "C66": 55.3, "C15": 20.2, "C25": -0.9, "C35": 1.1, "C46": 4.8}, "density_g_per_cm3": 6.45, "hydrostatic_bulk_modulus_GPa": 98.6, "bulk_modulus_bounds_GPa": [98.6, 105], "shear_modulus_bounds_GPa": [49.4, 54.2], "universal_anisotropy_index": 0.56, "bulk_over_shear_modulus": 1.97, "young_moduli_along_x_y_z_GPa": [160, 206, 108], "linear_compressibilities_along_x_y_z_per_TPa": [2.86, 2.12, 5.16], "longitudinal_sound_speed_km_per_s": 5.15, "transverse_sound_speed_km_per_s": 2.83, "mean_sound_speed_km_per_s": 3.16, "debye_temperature_K": 371, "minimum_lattice_thermal_conductivity_W_per_m_K": 0.94}, "structure": {"cell": {"a": 13.551, "b": 4.036, "c": 7.42, "beta": 105.82}, "sites": [["Ba", "4i", 0.1448, 0, 0.0749], ["Sr", "4i", 0.1473, 0, 0.5712], ["Pd", "4i", 0.4994, 0, 0.7402], ["O", "4i", 0.0005, 0, 0.7221], ["O", "4i", 0.3412, 0, 0.6598], ["O", "4i", 0.3433, 0, 0.1838]], "relaxed_in": "r²SCAN", "starting_structure": "a calculated one from the Alexandria database"}, "ground_state": {"method": "r²SCAN", "program": "dft", "energy_above_hull_meV_per_atom": 3, "magnetic_order": "none"}, "notes_on_the_results": {"notes": ["The remaining notes are on the crystal's structure and ground state.", "In our tests on compounds of Rh, Ir, Pd, Pt or Au with oxygen or a halogen, so narrow a gap in r²SCAN was typically 45 to 65% narrower than HSE06's, which may itself be too wide."]}, "run_times": {"this_property": ["r²SCAN relaxation in a fixed cell for the elastic constants, 9 runs (12 atoms, 288 k-points): from 21 s (4 steps) to 48 s (6 steps) on 16 vCPUs (AMD EPYC), summing to 5.1 min."]}}